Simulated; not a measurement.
{"property": "binding energies and charge levels of a defect pair", "host": "wurtzite ZnO", "formula": "ZnO", "space_group": "P6_3mc", "defect": "Ga on a site of Zn next to an interstitial H", "symbol": "Ga_Zn–H_i", "method": "The defects' values and the gaps are calculated by DFT, and not measured. The main ones are the hybrid HSE06's, with PBE0's and r²SCAN's beside them where those were obtained. The program is the DFT code, a plane-wave PAW code, at 420 eV, with one mean-value k-point in each supercell. In every functional the cell is held at r²SCAN's lattice, and the host's sites and the distances between them are r²SCAN's. At each charge r²SCAN relaxed many starts in the small cell (sites, bonds made or broken, spins and random moves), and the best of those in the main cell. HSE06 then relaxed the best few at the charges that might be stable, with further starts where a carrier might settle on one atom. PBE0, whose gap is wider, relaxed HSE06's lowest states again. Charged cells have Kumagai and Oba's correction (Phys. Rev. B 89, 195205), by our own code, with the static permittivity. Band edges are the perfect crystal's in the same functional, a hybrid's from a coarse mesh plus r²SCAN's change to a fine one, and they aren't shifted to the measured gap. As a check of the size, r²SCAN's lowest structures were relaxed again in the large cell. There is no spin–orbit coupling, dispersion term or vibrational energy. Each run's spin is collinear and fixed. Open shells with no net spin were tried only on dangling bonds in a covalent crystal, or where some moments had turned over by themselves. Holes on separate anions were mostly tried only with parallel spins, so their net spin is undecided.", "known_error": "Against 60 measured levels of pairs, most of them in Si and none a deep one in an oxide, this method's HSE06 missed by 0.09 eV on average and by at most 0.42, so close levels or spins may be in the wrong order, and 14 of the 60 came out metastable or at or beyond a band's edge. Against 18 measured binding energies HSE06 missed by 0.21 eV on average and by at most 0.74, nearly always binding too strongly. Other functionals' values weren't checked against measurements. Levels in wide-gap oxides and nitrides are probably less sure, since they move with the share of exact exchange. The large cell moved about 95% of r²SCAN's levels and bindings by 0.09 eV or less, though it tends to move a layered host's further. Searching 61 defects again, with three times the random moves, found a lower state in HSE06 for 5 of them, by 0.2 to 0.5 eV, and at 7 of 183 stable charges.", "definitions": "The two parts are nearest neighbours of their kinds of site, and an interstitial lies beside its partner or on an atom beside it. A binding energy is the separate parts' energy less the pair's, so it's positive where they attract. At a fixed charge the parts share it in the cheapest way that their counted states allow, which may leave a hole (h⁺) or an electron (e⁻) to the crystal. At a given Fermi level each has its own stable charge, and electrons come and go at that level. A neutral defect is the lowest of its neutral state and its charged ones with their carriers given to the crystal, at the band's edge or self-trapped. Each charge has the lowest sites, shape and spin that were found for it, so a level may join states on unlike sites. Levels are thermodynamic. Stable charges, structures and unlabelled values are HSE06's. A level at or just beyond an edge is of a localised state, and may lie inside the real gap, above all where HSE06's is too narrow. Another functional's values are for the same charges, from its own valence band, and may lie outside its own gap. They're left out where no such state was obtained in it, or its lowest isn't counted. A state isn't counted if a carrier has over 30% of its weight spread on the far half of the atoms, so shallow, hydrogen-like levels are missing, and such a donor or acceptor shows as charged across the gap. Nor is one in which the host breaks down at an extreme charge, by joining its anions with more holes than the parts bring or by further atoms leaving their sites, though most that have a milder charge's shape do count, as do most pairs with v_O at +2. Such states weren't searched in full. A state's energy is its cell's less the perfect cell's, with its electrons exchanged at the valence band's top and no reservoir for its atoms. Its nearest atoms are in Å from its middle. An atom's moment is the spin in its share of the cell, which can be a neighbour's dangling bond's. A small v is a vacancy.", "notes_with_values_in_HSE06_unless_they_name_another_method": [], "band_gap_eV": {"HSE06": 2.53, "PBE0": 3.21, "r2SCAN": 1.24}, "binding_energies": {"at_fixed_charge": [{"reaction": "Ga_Zn(+1) + H_i(+1) → Ga_Zn–H_i(+2)", "binding_eV": {"HSE06": -0.53, "PBE0": -0.53, "r2SCAN": -0.52, "r2SCAN_in_the_large_cell": -0.51}}], "by_fermi_level_in_HSE06": [{"fermi_level": "the valence band's top", "reaction": "Ga_Zn(+1) + H_i(+1) → Ga_Zn–H_i(+2)", "binding_eV": {"HSE06": -0.53}}, {"fermi_level": "mid-gap", "reaction": "Ga_Zn(+1) + H_i(+1) → Ga_Zn–H_i(+2)", "binding_eV": {"HSE06": -0.53}}, {"fermi_level": "the conduction band's bottom", "reaction": "Ga_Zn(+1) + H_i(+1) → Ga_Zn–H_i(+2)", "binding_eV": {"HSE06": -0.53}}], "between_neutral_defects_in_HSE06": {"binding_eV": {"HSE06": -0.53}, "with_their_carriers_in_the_crystal": ["Ga_Zn–H_i(+2)", "Ga_Zn(+1)", "H_i(+1)"]}}, "stable_charges_in_HSE06": [2], "charge_transition_levels": [], "levels_at_or_just_beyond_an_edge_in_HSE06": [{"transition": "(+2/0)", "above_valence_band_eV": {"HSE06": 2.63, "PBE0": 3.0, "r2SCAN": 1.62, "r2SCAN_in_the_large_cell": 1.61}, "below_conduction_band_in_HSE06_eV": -0.1, "below_conduction_band_in_PBE0_eV": 0.21}], "parts_alone": {"Ga_Zn": {"stable_charges_in_HSE06": [1], "charge_transition_levels": []}, "H_i": {"stable_charges_in_HSE06": [1], "charge_transition_levels": []}}, "states": [{"method": "HSE06", "charge": 2, "stable_for_fermi_levels_eV": [0.0, 2.53], "net_spin_μB": 0, "structure": "One Ga lies on a 4-fold site of Zn, with 4 O at 1.85 to 1.88 Å. One H lies between the sites, with 1 O at 0.97 Å. Those two atoms are 2.87 Å apart. Of the host's other atoms, these have drawn apart: Zn–O from 1.97 to 2.57 Å.", "energy_eV": {"HSE06": -484.598}, "of_which_Kumagai_Oba_correction_eV": 0.761, "nearest_atoms": ["Ga -0.89 -0.76 -0.83", "H 0.89 0.76 0.83", "O 0.75 1.70 1.05", "O -2.41 -1.64 -1.41", "O 0.66 -1.63 -1.40", "O -0.89 1.01 -1.43", "O -0.88 -0.76 1.05", "Zn 2.62 1.07 1.94", "O 2.33 -0.72 1.16", "Zn -1.04 1.08 1.88", "Zn 0.75 2.08 -1.00", "Zn 0.76 -1.72 1.81", "Zn 2.40 -0.75 -0.83", "O 2.36 1.11 -1.46"], "next_state_found": {"method": "HSE06", "higher_by_eV": {"HSE06": 0.11}, "net_spin_μB": 0, "structure": "One Ga lies on a 4-fold site of Zn, with 4 O at 1.84 to 1.93 Å and 1 H at 2.37 Å. One H lies between the sites, with 1 O at 0.96 Å. Those two atoms are 2.37 Å apart. Of the host's other atoms, these have drawn together: Zn–O from 3.23 to 2.21 Å. Of the host's other atoms, these have drawn apart: Zn–O from 1.98 to 3.08 Å."}}, {"method": "HSE06", "charge": 1, "stable_for_fermi_levels_eV": null, "net_spin_μB": 1, "structure": "One Ga lies on a 4-fold site of Zn, with 4 O at 1.87 to 1.88 Å and 1 H at 2.23 Å. One H lies between the sites, with 2 Zn at 2.00 Å, 4 O at 2.11 to 2.34 Å and 1 Ga at 2.23 Å. Those two atoms are 2.23 Å apart. Its largest moments, in μB, are 0.56 on H.", "energy_eV": {"HSE06": -480.825}, "of_which_Kumagai_Oba_correction_eV": 0.216}, {"method": "HSE06", "charge": 0, "stable_for_fermi_levels_eV": null, "net_spin_μB": 0, "structure": "One Ga lies on a 4-fold site of Zn, with 1 H at 1.74 Å and 4 O at 1.91 to 1.95 Å. One H lies between the sites, with 1 Ga at 1.74 Å and 2 Zn at 1.89 Å. Those two atoms are 1.74 Å apart.", "energy_eV": {"HSE06": -479.336}, "of_which_Kumagai_Oba_correction_eV": 0}], "search": {"charges_tried": [-2, -1, 0, 1, 2], "r2SCAN_relaxations_in_the_small_cell": 268, "r2SCAN_relaxations_in_the_main_cell": 22, "HSE06_relaxations": 8}, "host_crystal": {"lattice": "relaxed in r²SCAN", "primitive_cell_Å": ["3.2351 0.0000 0.0000", "-1.6176 2.8017 0.0000", "0.0000 0.0000 5.2112"], "atoms_Å": ["Zn 0.0000 1.8678 5.2096", "Zn 1.6176 0.9339 2.6040", "O 0.0000 1.8678 1.9767", "O 1.6176 0.9339 4.5823"], "static_permittivity_in_r2SCAN_xx_yy_zz": [8.8, 8.8, 9.7], "supercells": {"small": {"atoms": 72, "nearest_image_Å": 10}, "main": {"atoms": 140, "nearest_image_Å": 12.4, "matrix": [[2, 4, -1], [1, -3, -1], [-4, -3, -1]], "k_point": [0.23, -0.23, 0.25]}, "large": {"atoms": 280, "nearest_image_Å": 16}}}, "run_times": ["search of many r²SCAN relaxations, four at a time, in the small cell, 9 runs (72 to 73 atoms): 346 to 1,376 s each on 16 vCPUs (AMD EPYC).", "r²SCAN relaxation, in the main cell, 23 runs: 40 to 161 s each on 8 vCPUs (AMD EPYC, Intel Xeon).", "HSE06 band edges, in the primitive cell (4 atoms): 8 s on 32 vCPUs (AMD EPYC).", "r²SCAN band edges, in the primitive cell, 2 runs (4 atoms): 5 to 10 s each on 32 vCPUs (AMD EPYC).", "HSE06 relaxation, in the main cell, 9 runs: 5 to 12 s each on one H100.", "r²SCAN relaxation, in the large cell: 57 s on 32 vCPUs (AMD EPYC).", "r²SCAN relaxation, in the large cell, 2 runs: 6 s each on one H100.", "PBE0 relaxation, in the main cell, 3 runs: 5 to 6 s each on one H100.", "PBE0 band edges, in the primitive cell (4 atoms): 7 s on 32 vCPUs (AMD EPYC)."]}